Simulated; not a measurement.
{"material": "amorphous Sc₃₇Hf₃₅Zr₂₈ oxynitride with 12% N", "nominal_atomic_percent": {"Hf": 12.9, "N": 7.58, "O": 55.55, "Sc": 13.64, "Zr": 10.32}, "how_its_cells_were_made": "The learned potential PET-MAD-S 1.6 cooled 6 melts of about 100 atoms (starting temperature 4300 to 4500 K) at 94 to 300 K/ps, with its pressure corrected to DFT's, to 45% of their starting temperature, and then to 300 K in a few ps. VASP, in r²SCAN+rVV10 without spin, then relaxed each glass's atoms and volume at 0 K. Springs kept the hot anions from pairing. So fast a quench leaves more disorder than a real glass has, and the composition may really crystallise or unmix.", "cells": 6, "density": {"method": "The volume that VASP's r²SCAN+rVV10 gave after the learned potential's quench.", "known_error": "It was 4% from the measured density (root mean square) in 45 oxide glasses and dense films.", "g_per_cm3": 6.53}, "thermal_conductivity": {"method": "Calculated by the harmonic theory of Allen and Feldman, in r²SCAN+rVV10 without spin, by our plane-wave PAW DFT code. That relaxed each cell's atoms again at its volume, to 0.003 eV/Å, and found its force constants by perturbation theory, at 500 eV and Γ. They were interpolated to 4×4×4 wavevectors, with the long-ranged forces of the Born charges. A mode's diffusivity sums its couplings to the others by the heat flux, and we gave that sum's delta function a Gaussian's standard deviation of 1.1 to 1.2 meV, which is four spacings of the lower half of the modes. The modes have Bose–Einstein statistics, and the structure is frozen at every temperature. Anharmonicity, the long free paths of sound waves, any electrons' heat and a film's interfaces are left out.", "known_error": "It usually reads low, and it failed its check on films. For about 55 bulk oxide glasses at room temperature, it gave a median 0.8 of the measured value, and 0.65 to 1.1 for eight in ten. About a quarter of those were measured as diffusivities, which we multiplied by our own heat capacities. For 19 oxide and nitride films the median was 0.8 too, but that range was 0.5 to 1.6, and it predicted the changes between one laboratory's films no better than assuming none. In–Zn and In–Ga–Zn oxides read 0.45 to 0.75, and no oxide of Hf or Zr could be checked. Other temperatures are nearly unchecked, and the cold values can be much lower still, as Si₃N₄'s was at 100 K.", "numerical_tests": "In tests on three to fourteen oxide cells each, other k-points, a higher cutoff or HSE06 moved the value at 300 K by under 2%. Twice the atoms moved Al₂O₃'s by 2%, and SiO₂'s by −1 ± 8%. VASP's force constants, with our own sum, agreed within 3% in two cells.", "cautions": ["Some of these results are doubtful; see the notes after them."], "at_300_k_w_per_m_k": 0.94, "its_standard_error_over_the_cells": 0.009, "by_cell_at_300_k_w_per_m_k": {"1": 0.954, "2": 0.939, "3": 0.904, "4": 0.955, "5": 0.96, "6": 0.926}, "thermal_diffusivity_at_300_k_mm2_per_s": 0.37, "by_temperature_w_per_m_k": {"100 K": 0.436, "150 K": 0.63, "200 K": 0.771, "250 K": 0.87, "300 K": 0.94, "400 K": 1.02, "500 K": 1.07, "600 K": 1.1}, "notes_on_the_results": {"cautions": ["In cell 5, the Bragg reflections are near or over our limit for a glass, so there may be some crystalline order."]}}, "minimum_thermal_conductivity": {"method": "Cahill and Pohl's formula, for comparison, with the speeds of sound from Voigt's averages of VASP's r²SCAN+rVV10 elastic constants. For those a learned potential proposed how the ions follow a strain.", "known_error": "For about 75 oxides and nitrides, the value at 300 K was a median 1.0 times the measured one, and 0.7 to 1.6 for eight in ten. Such cells' Young's moduli average about a fifth under the measured ones, so the speeds are probably a tenth low.", "longitudinal_and_transverse_speeds_km_per_s": [5.78, 3.0], "at_300_k_w_per_m_k": 1.1, "at_high_temperature_w_per_m_k": 1.2}, "thermodynamics": {"method": "Our harmonic sums over the same r²SCAN+rVV10 modes of our DFT code, at constant volume.", "known_error": "They weren't checked against measurements. They leave out anharmonicity, expansion, the glass transition and the configurational entropy.", "heat_capacity_j_per_g_k": {"100 K": 0.15, "150 K": 0.236, "200 K": 0.304, "250 K": 0.354, "300 K": 0.389, "400 K": 0.434, "500 K": 0.46, "600 K": 0.475}, "vibrational_entropy_at_300_k_j_per_k_and_mole_of_atoms": 19.0, "zero_point_energy_mev_per_atom": 68.0}, "vibrations": {"method": "Our sums over the same harmonic r²SCAN+rVV10 modes and Allen–Feldman diffusivities of our DFT code, with the cells pooled. A participation ratio is 1 where all atoms share a mode's energy equally.", "known_error": "They weren't checked against measurements. In four cells of various glasses, VASP's wavenumbers agreed within about 5 cm⁻¹ (root mean square). So small a cell describes the lowest band poorly, and overstates a localised mode's participation ratio.", "columns": ["per cent of the modes", "their mean diffusivity in mm²/s", "per cent of the conductivity at 300 K", "their mean participation ratio at Γ", "per cent of the infrared intensity at Γ, by the Born charges of every cell"], "by_wavenumber_per_cm": {"0 to 50": [1.0, 1.301, 4.8, 0.16, 0.1], "50 to 100": [6.2, 0.539, 11.7, 0.21, 0.7], "100 to 150": [8.8, 0.427, 13.0, 0.25, 1.6], "150 to 200": [8.8, 0.4, 11.8, 0.34, 3.3], "200 to 250": [8.3, 0.366, 9.8, 0.37, 5.7], "250 to 300": [8.5, 0.354, 9.3, 0.4, 11.9], "300 to 350": [8.3, 0.338, 8.2, 0.4, 15.6], "350 to 400": [8.2, 0.332, 7.5, 0.41, 15.3], "400 to 450": [8.2, 0.322, 6.8, 0.38, 15.4], "450 to 500": [7.7, 0.304, 5.5, 0.36, 10.6], "500 to 550": [7.0, 0.268, 4.0, 0.32, 7.8], "550 to 600": [5.3, 0.259, 2.7, 0.29, 4.7], "600 to 650": [3.5, 0.247, 1.6, 0.28, 2.5], "650 to 700": [3.7, 0.275, 1.6, 0.28, 1.7], "700 to 750": [3.6, 0.238, 1.2, 0.21, 1.4], "750 to 800": [2.1, 0.169, 0.4, 0.13, 1.0], "800 to 850": [0.8, 0.084, 0.1, 0.06, 0.6], "850 to 900": [0.1, 0.046, 0.0, 0.02, 0.1]}}, "dielectric_response": {"method": "Perturbation theory in r²SCAN+rVV10 by our DFT code, on a shifted 2×2×2 mesh, with the ions' part from the harmonic modes at Γ. One soft mode can dominate that part in a cell, so these are medians over every cell.", "known_error": "These weren't themselves checked against measurements. In 356 oxide cells both constants were a median 2% above those of a method in VASP, whose static constant erred by about 25% against measured oxides. That one was 1.6 to 1.8 times too high for five of nine films with much La or Zr, and only 0.4 to 0.6 of the four highest measured constants, those of Nb₂O₅, SrTa₂O₆, LaLuO₃ and a bismuth borate.", "electronic_dielectric_constant": 4.86, "static_dielectric_constant": 23.0, "mean_born_charges_e": {"Hf": 4.93, "N": -3.19, "O": -2.6, "Sc": 3.85, "Zr": 5.04}}, "notes_on_the_results": {"remarks": ["1 of the 6 melts showed Bragg peaks at first, and ended amorphous only when cooled again, faster."]}, "run_times": ["r²SCAN+rVV10 relaxation, perturbation theory with a field and Allen–Feldman sums in our DFT code, 6 runs (98 to 103 atoms): 670 to 818 s each on 16 vCPUs (AMD EPYC)."]}